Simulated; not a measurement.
{"formula": "Mg2RuGa3", "space_group": "Cmcm", "property": "relaxed structure and formation energy", "method": {"name": "r²SCAN", "program": "dft", "known_error": "On alloys and other crystals with few anions or none in our tests, it missed measured formation enthalpies by 0.05 eV per atom and volumes by 1.5% on average. Its competing phases and elements may have used any of our builds. Put on one zero, their energies agreed within 0.13 meV per atom in nine of ten, but about one magnetic run in fifty ended in another state."}, "notes": ["A learned potential took the relaxation's first steps, and DFT finished it. No distortion of lower symmetry was looked for, except any that an order of spins or orbitals brings, so the crystal may be unstable against one.", "The hull is built from a list of measured and predicted phases of these elements, in the same method. Most of those were relaxed by a learned potential and then loosely by DFT, which in a few left the potential's cell as it was.", "In our tests the cohesive energies of 22 transition metals missed by 0.4 eV per atom on average, and a compound carries its elements' errors in proportion.", "The states at the Fermi level are averaged over about 0.1 eV.", "A label such as Ga1 counts that element's sites, in the structure's order.", "The formation energy is relative to hcp Mg, hcp Ru and α-Ga."], "caution": "Some of these results are doubtful; see the notes after them.", "structure": {"cell": {"a": 5.262, "b": 8.817, "c": 8.445}, "sites": [["Mg", "8f", 0, 0.3261, 0.0668], ["Ru", "4c", 0, 0.8376, 0.25], ["Ga", "4a", 0, 0, 0], ["Ga", "8g", 0.24, 0.5907, 0.25]], "relaxed_in": "r²SCAN", "before_relaxation": {"source": "a guess, made by putting other elements into another crystal's structure, and relaxing or resizing it with learned potentials", "space_group": "Cmcm", "cell": {"a": 5.271, "b": 8.784, "c": 8.432}, "sites": [["Mg", "8f", 0, 0.3248, 0.0674], ["Ru", "4c", 0, 0.8381, 0.25], ["Ga", "4a", 0, 0, 0], ["Ga", "8g", 0.2374, 0.5893, 0.25]]}}, "values": {"formation_energy_eV_per_atom": -0.335, "energy_above_hull_meV_per_atom": 0, "cohesive_energy_eV_per_atom": 3.37, "band_gap_eV": 0.0, "states_at_fermi_level_per_eV_per_atom": 0.47, "unenhanced_sommerfeld_coefficient_mJ_per_K2_per_mol_of_atoms": 1.11, "density_g_per_cm3": 6.08, "volume_Å3_per_atom": 16.33, "magnetic_order": "none", "dimensions_of_bonding": 3, "is_polar": false, "nearest_neighbours_Å": {"Ru–Ga": 2.52, "Mg–Ga": 2.93}, "neighbours": {"Mg": "9 Ga at 2.93 to 3.10 Å, 3 Ru (1 at 3.04 and 2 at 3.05 Å) and 4 Mg (1 at 3.09, 2 at 3.16 and 1 at 3.27 Å)", "Ru": "6 Ga (2 at 2.52, 2 at 2.55 and 2 at 2.62 Å) and 6 Mg (2 at 3.04 and 4 at 3.05 Å) [icosahedron]", "Ga1": "2 Ru at 2.55 Å, 4 Ga at 2.64 Å and 6 Mg (2 at 2.93 and 4 at 3.10 Å) [icosahedron]", "Ga2": "2 Ru at 2.52 and 2.62 Å, 4 Ga (1 at 2.53, 2 at 2.64 and 1 at 2.74 Å) and 6 Mg (2 at 2.93, 2 at 3.05 and 2 at 3.07 Å) [icosahedron]"}, "lowest_mixture_of_other_formulas": [{"formula": "MgRuGa2", "space_group": "P2_1/c", "share_of_atoms": 0.667, "formation_energy_eV_per_atom": -0.373, "structure_is_by_analogy": true}, {"formula": "MgGa", "space_group": "Cmcm", "share_of_atoms": 0.333, "formation_energy_eV_per_atom": -0.173, "structure_is_by_analogy": true}], "energy_above_that_mixture_meV_per_atom": -29}, "notes_on_the_results": {"notes": ["Learned potentials relaxed some other structures of this formula and put them higher, and DFT didn't calculate them, so one may still be lower. The nearest is in space group R-3m, and is estimated to lie about 10 meV per atom higher.", "The relaxed crystal is itself among the listed phases, one built by analogy with a form of Mg₂MnGa₃.", "No lower state came from starting with parallel or opposed spins."]}, "run_times": {"relaxation_and_ground_state": ["The learned potential PET-MAD, first guess at the structure, which DFT may not use (12 atoms): 11 s on 4 vCPUs (Intel Xeon).", "r²SCAN single point, 6 runs (12 atoms): from 10 s (180 k-points, light settings) to 29 s (180 k-points, spin-polarised, light settings) on 4 vCPUs, summing to 1.9 min.", "r²SCAN single point, 5 runs: from 10 s (12 atoms, 500 k-points) to 19 s (24 atoms, 96 k-points, spin-polarised, light settings) on 16 vCPUs (AMD EPYC), summing to 70 s.", "r²SCAN relaxation, 2 runs (12 atoms): 12 s (180 k-points, 5 steps) and 14 s (500 k-points, 3 steps) on 16 vCPUs (AMD EPYC).", "r²SCAN single point with band energies (12 atoms, 256 k-points, bands at 193 k-points): 13 s on 16 vCPUs (AMD EPYC).", "Together these used 37 vCPU-minutes."]}}